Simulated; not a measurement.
{"formula": "GdScS2I2", "space_group": "Pmm2", "property": "altermagnetism and spin splitting", "method": {"name": "r²SCAN+rVV10", "program": "dft", "known_error": "Its classing of a given order agreed with a second analysis for all 137 antiferromagnets in our tests, so it is as sure as the calculated order and structure."}, "notes": ["The values leave out spin–orbit coupling.", "The remaining notes are on the crystal's structure and ground state.", "The gap in r²SCAN+rVV10 is typically 20 to 30% too narrow, by our tests.", "With spin–orbit coupling a gap in r²SCAN+rVV10 is usually too narrow, so it needn't be nearer the real one than the gap without.", "r²SCAN+rVV10 can choose the wrong magnetic order, or give one to a crystal that really has none."], "structure": {"cell": {"a": 4.057, "b": 5.223, "c": 9.136}, "sites": [["Gd", "1a", 0, 0, 0], ["Sc", "1d", 0.5, 0.5, 0.2399], ["S", "1b", 0, 0.5, 0.0628], ["S", "1c", 0.5, 0, 0.2033], ["I", "1b", 0, 0.5, 0.4666], ["I", "1c", 0.5, 0, 0.7514]], "relaxed_in": "r²SCAN+rVV10", "starting_structure": "a calculated one from the Open Quantum Materials Database"}, "values": {"is_altermagnet": false, "largest_spin_moment_within_a_sphere_μB": 6.95}, "ground_state": {"method": "r²SCAN+rVV10", "program": "dft", "energy_above_hull_meV_per_atom": 36, "magnetic_order": "antiferromagnetic"}, "notes_on_the_results": {"notes": ["In the calculated order, spins are opposed in all of the Gd–Gd pairs at 4.06 Å and in all at 5.22 Å. The real crystal's pattern can be another.", "It isn't an altermagnet, since a translation takes one spin's atoms to the other's, which makes the two spins' bands the same at every k-point. None of the orders that were searched is one."]}}